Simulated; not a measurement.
{"material": "amorphous Si₆₁Y₃₉ oxynitride with 14% N", "nominal_atomic_percent": {"N": 8.79, "O": 53.99, "Si": 22.7, "Y": 14.51}, "how_its_cells_were_made": "The learned potential PET-MAD-S 1.6 cooled 6 melts of about 100 atoms (starting temperature 4000 to 4400 K) at 88 to 97 K/ps, with its pressure corrected to DFT's, to 45% of their starting temperature, and then to 300 K in a few ps. VASP, in r²SCAN+rVV10 without spin, then relaxed each glass's atoms and volume at 0 K. Springs kept the hot anions from pairing. So fast a quench leaves more disorder than a real glass has, and the composition may really crystallise or unmix.", "cell": "Number 1 of 6. One cell's values scatter about the glass's.", "atoms_in_the_cell": {"N": 9, "O": 55, "Si": 23, "Y": 15}, "structure": {"method": "A learned potential's quench, last relaxed in r²SCAN+rVV10 by our DFT code.", "cubic_cell_side_angstrom": 10.992, "positions_angstrom": {"N": [[6.2, 4.32, 9.59], [5.04, 2.9, 4.48], [4.51, 6.69, 10.02], [8.25, 5.84, 2.09], [10.34, 9.76, 0.63], [7.59, 5.55, 7.04], [7.27, 2.41, 2.99], [4.56, 5.43, 7.5], [3.86, 1.51, 1.73]], "O": [[6.86, 9.33, 4.61], [10.46, 5.55, 0.18], [3.1, 10.27, 3.29], [6.9, 6.83, 10.93], [0.06, 9.58, 3.37], [4.06, 8.81, 1.07], [9.86, 6.08, 5.76], [2.15, 10.8, 0.9], [6.93, 0.88, 8.59], [4.17, 9.55, 5.81], [0.26, 1.49, 6.91], [5.86, 7.38, 2.28], [9.78, 2.92, 0.03], [0.56, 4.17, 9.34], [1.31, 5.61, 4.46], [7.91, 8.67, 1.5], [2.58, 1.7, 3.99], [5.58, 9.56, 8.22], [2.75, 3.45, 5.8], [6.65, 0.82, 5.22], [9.56, 0.87, 9.2], [3.9, 2.92, 8.61], [7.72, 3.27, 5.45], [0.87, 4.94, 6.97], [8.46, 0.1, 3.42], [5.76, 5.57, 5.01], [10.44, 2.69, 4.17], [8.38, 0.47, 0.92], [10.4, 7.4, 2.14], [2.92, 10.47, 7.89], [4.87, 10.87, 10.57], [6.1, 10.97, 2.04], [1.62, 8.38, 1.69], [10.57, 4.81, 2.59], [1.11, 1.29, 9.3], [0.95, 1.16, 2.46], [1.63, 10.35, 5.59], [10.2, 6.38, 8.34], [5.89, 7.65, 6.54], [6.13, 2.03, 0.46], [3.58, 7.88, 7.68], [7.84, 9.55, 10.15], [1.99, 6.32, 8.8], [3.6, 7.4, 3.77], [8.96, 10.73, 5.88], [3.31, 4.64, 2.81], [3.76, 1.12, 6.25], [5.26, 5.12, 0.99], [10.8, 10.1, 8.04], [1.17, 3.39, 0.79], [6.08, 3.24, 7.24], [1.1, 7.52, 6.2], [8.72, 3.28, 8.03], [2.23, 8.8, 10.13], [8.59, 8.1, 7.32]], "Si": [[5.13, 3.98, 8.35], [5.12, 0.82, 0.88], [10.96, 4.01, 10.93], [3.63, 2.29, 5.07], [10.99, 8.88, 1.9], [7.74, 10.62, 4.84], [7.3, 7.11, 1.57], [8.98, 6.6, 7.14], [8.66, 9.79, 0.53], [7.63, 3.8, 7.04], [3.68, 6.49, 8.58], [2.58, 0.64, 2.48], [2.56, 9.27, 0.61], [5.78, 5.62, 10.53], [6.59, 2.32, 4.61], [3.01, 10.67, 6.3], [0.57, 5.53, 8.47], [7.53, 0.87, 2.28], [6.03, 6.04, 6.5], [0.51, 6.06, 5.76], [4.86, 8.71, 7.07], [10.92, 0.71, 8.32], [9.88, 5.96, 1.69]], "Y": [[3.79, 6.57, 1.69], [1.81, 8.59, 4.21], [3.63, 5.33, 4.84], [5.68, 8.79, 10.38], [7.9, 2.36, 9.86], [1.43, 8.77, 8.18], [8.38, 10.18, 8.06], [8.86, 4.08, 3.69], [5.1, 3.33, 2.17], [5.11, 9.14, 3.39], [1.24, 3.48, 3.03], [10.77, 0.62, 4.68], [4.88, 0.8, 8.55], [0.17, 0.99, 0.36], [1.8, 2.86, 7.74]]}}, "density": {"method": "The volume that VASP's r²SCAN+rVV10 gave after the learned potential's quench.", "known_error": "It was 4% from the measured density (root mean square) in 45 oxide glasses and dense films.", "g_per_cm3": 3.73}, "thermal_conductivity": {"method": "Calculated by the harmonic theory of Allen and Feldman, in r²SCAN+rVV10 without spin, by our plane-wave PAW DFT code. That relaxed the cell's atoms again at its volume, to 0.003 eV/Å, and found its force constants by perturbation theory, at 500 eV and Γ. They were interpolated to 4×4×4 wavevectors, with the long-ranged forces of the Born charges. A mode's diffusivity sums its couplings to the others by the heat flux, and we gave that sum's delta function a Gaussian's standard deviation of 1.3 meV, which is four spacings of the lower half of the modes. The modes have Bose–Einstein statistics, and the structure is frozen at every temperature. Anharmonicity, the long free paths of sound waves, any electrons' heat and a film's interfaces are left out.", "known_error": "It usually reads low, and it failed its check on films. For about 55 bulk oxide glasses at room temperature, it gave a median 0.8 of the measured value, and 0.65 to 1.1 for eight in ten. About a quarter of those were measured as diffusivities, which we multiplied by our own heat capacities. For 19 oxide and nitride films the median was 0.8 too, but that range was 0.5 to 1.6, and it predicted the changes between one laboratory's films no better than assuming none. In–Zn and In–Ga–Zn oxides read 0.45 to 0.75, and no oxide of Hf or Zr could be checked. Other temperatures are nearly unchecked, and the cold values can be much lower still, as Si₃N₄'s was at 100 K.", "at_300_k_w_per_m_k": 0.762, "along_x_y_and_z_at_300_k_w_per_m_k": [0.768, 0.841, 0.678], "by_temperature_w_per_m_k": {"100 K": 0.389, "150 K": 0.534, "200 K": 0.635, "250 K": 0.708, "300 K": 0.762, "400 K": 0.835, "500 K": 0.879, "600 K": 0.907}}, "dielectric_response": {"method": "Perturbation theory in r²SCAN+rVV10 by our DFT code, on a shifted 2×2×2 mesh, with the ions' part from the harmonic modes at Γ. One soft mode can dominate that part in a cell.", "known_error": "These weren't themselves checked against measurements. In 356 oxide cells both constants were a median 2% above those of a method in VASP, whose static constant erred by about 25% against measured oxides. That one was 1.6 to 1.8 times too high for five of nine films with much La or Zr, and only 0.4 to 0.6 of the four highest measured constants, those of Nb₂O₅, SrTa₂O₆, LaLuO₃ and a bismuth borate.", "electronic_dielectric_constant": 3.17, "static_dielectric_constant": 9.87, "mean_born_charges_e": {"N": -2.2, "O": -1.98, "Si": 3.18, "Y": 3.7}}, "run_times": ["r²SCAN+rVV10 relaxation, perturbation theory with a field and Allen–Feldman sums in our DFT code (102 atoms): 506 s on 16 vCPUs (AMD EPYC)."]}